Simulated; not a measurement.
{"formula": "CaLaPuN3", "space_group": "P2_1/m", "property": "band gap", "method": {"name": "HSE06, without phonons or spin–orbit coupling", "program": "dft", "known_error": "We have no test on such magnets, and in our tests on four magnetic dioxides of actinides HSE06 missed the measured gap by 0.3 eV on average."}, "notes": ["Spin–orbit coupling, which is left out, splits the 5f bands of plutonium, and may change this gap markedly.", "HSE06's band edges were sought on its k-mesh, at points where the ground state's bands lie at or near their edges, and where its own levels pointed to a narrower gap. So a place that symmetry doesn't fix is usually taken from those bands, and is only rough.", "HSE06 with spin–orbit coupling isn't set up here for magnets.", "Coordinates of k are in the reciprocal axes of the conventional cell.", "The remaining notes are on the crystal's structure and ground state.", "A partly filled 5f shell has several states in r²SCAN, and a calculation can end in one that is up to 0.1 eV per atom above the lowest, with another gap and another ranking of the magnetic orders.", "r²SCAN puts the filled 5f levels of plutonium too high and the empty ones too low, so the real gap may be much wider than r²SCAN's.", "The ground state's two gaps alone don't show whether spin–orbit coupling has inverted the bands.", "r²SCAN can choose the wrong magnetic order, or give one to a crystal that really has none."], "caution": "The crystal's structure or ground state is in some doubt; see the notes after the results.", "values": {"band_gap_eV": 1.31, "gap_type": "direct", "valence_top_at": "near k = (0.5, 0.48, −0.01)", "conduction_bottom_at": "near k = (0.5, 0.48, −0.01)", "least_direct_gap_eV": 1.31, "band_gap_with_spin_orbit_eV": null}, "structure": {"cell": {"a": 6.182, "b": 3.601, "c": 8.811, "beta": 90.06}, "sites": [["Ca", "2e", 0.0846, 0.25, 0.3366], ["La", "2e", 0.408, 0.25, 0.6632], ["Pu", "2e", 0.7527, 0.25, 0.9967], ["N", "2e", 0.0814, 0.25, 0.8652], ["N", "2e", 0.4157, 0.25, 0.1341], ["N", "2e", 0.7398, 0.25, 0.4987]], "relaxed_in": "r²SCAN", "starting_structure": "a calculated one from the Alexandria database"}, "ground_state": {"method": "r²SCAN", "program": "dft", "energy_above_hull_meV_per_atom": 26, "band_gap_eV": 0.45, "band_gap_with_spin_orbit_eV": 0.25, "magnetic_order": "ferromagnetic", "kind_of_order_is_decided_in_this_method": false}, "notes_on_the_results": {"notes": ["Both edges belong to the majority spin.", "The valence bands are as high at Γ, to within 0.01 eV.", "The remaining notes are on the crystal's structure and ground state.", "The ground state's moments on plutonium are the spins alone, without the orbital moments that spin–orbit coupling brings. The real moments on plutonium, and their order, may be quite different, or they may vanish.", "The magnetic order is undecided, since the lowest states are too close to rank with confidence.", "The gap depends on the order: in r²SCAN and on the same k-points, another state, with opposed spins and no net moment, has a gap that is 0.20 eV wider.", "A run with spin–orbit coupling can settle in several states, so it was started both afresh and from the saved density of a run without the coupling. The start from the density gives the values with the coupling, since it ended 141 meV per Pu atom below the fresh start, which had no gap, or one under 0.05 eV. These starts can't rule out a still lower state. Each run that read the density was on the DFT code, and its time includes a repeat of the run that saved it."]}, "run_times": {"this_property": ["HSE06 single point with band energies, 2 runs (12 atoms, 36 k-points, bands at 7 k-points, spin-polarised): 3.8 to 4.4 min each on 16 vCPUs (Intel Xeon).", "PBEsol+U single point, 2 runs (12 atoms, 18 k-points, spin-polarised): 10 to 16 s each on 4 vCPUs (Intel Xeon).", "PBEsol+U search for the lowest filling of the orbitals (12 atoms, 18 k-points, spin-polarised, light settings): 64 s on 4 vCPUs (Intel Xeon).", "Together these used 2.3 vCPU-hours."]}}